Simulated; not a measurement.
{"formula": "Fe6GaAl5", "space_group": "Cmmm", "property": "magnetocrystalline anisotropy and orbital moments", "method": {"name": "r²SCAN with spin–orbit coupling, in the projected form, by second variation, summed by tetrahedra, without the spins' canting", "program": "dft", "known_error": "On 20 ferromagnetic metals in our tests, given their measured structures and orders, it had the measured easy direction for 16 and the anisotropy constant within a factor of two for 10, but another order can reverse its sign. r²SCAN has no unique form for spins that can tilt. On 60 random magnets with small cells, in the DFT code but with smearing, older PAW data and coarser k-meshes, the spin–orbit part in its multicollinear form, which we trust less, differed from the projected form's by a median of 21%, and had the other sign for 6."}, "notes": ["These values belong to the calculated collinear order, which may well not be the real one, and another order would have others.", "The anisotropy is for 0 K, and includes the dipolar energy. We haven't tested the orbital moments against measurements.", "The remaining notes are on the crystal's structure and ground state.", "r²SCAN can give a metal moments that are too large, or that the real one lacks, and can choose the wrong order."], "caution": "The crystal's structure or ground state is in some doubt; see the notes after the results.", "values": {"anisotropy_constant_MJ_per_m3": 0.038, "anisotropy_energy_meV_per_magnetic_atom": 0.006, "hard_axis": "c", "direction_is_clear_of_the_k_point_error": false, "orbital_moments_μB": {"spins along a": {"Fe1": 0.061, "Fe2": 0.059}, "spins along b": {"Fe1": 0.06, "Fe2": 0.06}}}, "structure": {"cell": {"a": 3.703, "b": 11.1, "c": 7.463}, "sites": [["Fe", "4k", 0, 0, 0.2507], ["Fe", "8n", 0, 0.3328, 0.2502], ["Ga", "2b", 0.5, 0, 0], ["Al", "2c", 0.5, 0, 0.5], ["Al", "4i", 0, 0.1657, 0], ["Al", "4j", 0, 0.1664, 0.5]], "relaxed_in": "r²SCAN", "starting_structure": "a calculated one from the Alexandria database"}, "ground_state": {"method": "r²SCAN", "program": "dft", "energy_above_hull_meV_per_atom": 0, "magnetic_order": "antiferromagnetic"}, "notes_on_the_results": {"notes": ["In the calculated order, spins are parallel out to 3.71 Å, and opposed in all of the Fe1–Fe1 pairs at 3.72 Å and in all of the Fe2–Fe2 pairs at 3.73 Å. An element's sites are numbered as they come in the structure. The real crystal's pattern can be another.", "Spin–orbit coupling is added to the collinear state by second variation. In r²SCAN the spin moments within atomic spheres are Fe1 ±2.49, Fe2 ±2.49 μB.", "The easiest direction comes out as a. Spins along b cost 0.0060 meV per magnetic atom more, and along c, the hardest, 0.2240. The barrier between the first two is K = 0.038 MJ/m³, to within about 0.039 from the k-points and how they are summed. K is too near its error, so which direction is easier isn't settled.", "In meV per magnetic atom, the energy along b less that along a is made of +0.0044 from spin–orbit coupling in second variation with smearing, +0.0016 from removing the smearing and +0.0000 from the dipolar fields between the atoms (without a sample's shape). Half the change in each element's spin–orbit energy is Fe +0.0039, Ga +0.0002, Al +0.0001. That splits what two elements cause together equally between them, and would add up to the first part if second order were exact.", "Orbital moments are means over a site's atoms, projected on orthogonalised (Löwdin) atomic orbitals, in second variation, and positive where parallel to the atom's spin.", "The dipolar part is summed over the spin density of the run without spin–orbit coupling. It leaves out each atom's field on itself, taking an atom to be all the points that lie nearest to it.", "In its projected form, r²SCAN sees the spin density only along the direction that is being tested, so a tilt of the spins away from that direction has no exchange field. Symmetry lets the spins cant when they lie along some of these directions. The projected form leaves out the energy of that canting, which can exceed the whole anisotropy, and reverse its sign.", "The finest k-mesh has 2,400 points. The directions' energies are summed on it by tetrahedra, which have no smearing but converge more slowly with the k-mesh. The density, the spin and orbital moments and the elements' shares have a Gaussian smearing of 0.1 eV. The PAW data and the cutoff, of 561 eV, are the defaults of the DFT code.", "The remaining notes are on the crystal's structure and ground state.", "The crystal's relaxation moved far from the starting structure."]}, "run_times": {"this_property": ["r²SCAN single point (12 atoms, 300 k-points, spin-polarised): 57 s on 4 vCPUs (Intel Xeon).", "NumPy and SciPy, dipolar sum over the spin density: 9 s on 4 vCPUs (Intel Xeon).", "r²SCAN single point with force-theorem magnetic anisotropy, continued from the converged state (12 atoms, 300 k-points, 2,400-point k-mesh for the non-self-consistent bands, spin-polarised): 9.8 min on 4 vCPUs (Intel Xeon).", "Together these used 44 vCPU-minutes."]}}